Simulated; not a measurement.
{"formula": "TiNi2Al3", "space_group": "P4/mmm", "property": "plasma frequency and Fermi velocity", "method": {"name": "r²SCAN", "program": "The DFT code and BoltzTraP2 26.3.1", "known_error": "In our tests on 28 metals, its plasma frequencies missed the measured ones by 13% in the median and were mostly too high, most of all in the magnets Fe and FeSn, at 1.7 and 2.6 times the measured."}, "notes": ["BoltzTraP2 interpolated the bands from 840 irreducible k-points. The sums over the Fermi surface are at 300 K, without spin–orbit coupling. The plasma frequency is Drude's, unscreened. All electrons are taken to have one mean free path λ, which isn't calculated. Correlations that make electrons heavier are left out.", "These are the figures of the magnetic order that is given, and can change much with that order."], "caution": "The crystal's structure or ground state is in some doubt; see the notes after the results.", "values": {"plasma_frequency_eV": 4.33, "rms_fermi_velocity_1e5_m_per_s": 4.49, "resistivity_times_mean_free_path_1e-16_ohm_m2": 12.5, "lowest_plasma_frequency_eV": 3.98, "highest_plasma_frequency_eV": 4.5, "resistivity_times_mean_free_path_along_best_axis_1e-16_ohm_m2": 11.0, "resistivity_times_mean_free_path_along_worst_axis_1e-16_ohm_m2": 17.2}, "structure": {"cell": {"a": 2.853, "c": 9.694}, "sites": [["Ti", "1a", 0, 0, 0], ["Ni", "2g", 0, 0, 0.3525], ["Al", "1d", 0.5, 0.5, 0.5], ["Al", "2h", 0.5, 0.5, 0.2034]], "relaxed_in": "r²SCAN", "starting_structure": "a calculated one from the Alexandria database"}, "ground_state": {"method": "r²SCAN", "program": "dft", "energy_above_hull_meV_per_atom": 17, "magnetic_order": "antiferromagnetic", "kind_of_order_is_decided_in_this_method": false}, "notes_on_the_results": {"notes": ["The plasma frequency is 4.50 eV in the ab plane and 3.98 along c, with a root mean square of 4.33. On their own k-mesh, these sums have 0.47 states per eV and atom at the Fermi level.", "The resistivity times λ is 11.0 × 10⁻¹⁶ Ω m² in the ab plane and 17.2 along c, with a harmonic mean of 12.5.", "The remaining notes are on the crystal's structure and ground state.", "The magnetic order is undecided, since the lowest states are too close to rank with confidence. Only some starts reach its moments, and DFT often gives such a metal moments that the real one lacks, so this one's may not be real."]}, "run_times": {"this_property": ["r²SCAN single point with band energies, 8 runs (12 atoms, 576 k-points, spin-polarised): from 12 s (bands at 60 k-points) to 28 s (bands at 320 k-points) on 16 vCPUs (AMD EPYC), summing to 2.9 min.", "BoltzTraP2, band interpolation and Boltzmann transport, 4 runs (12 atoms, 16 bands): from 7 s (60 irreducible k-points) to 13 s (840 irreducible k-points) on 4 vCPUs (AMD EPYC), summing to 34 s.", "Together these used 49 vCPU-minutes."]}}